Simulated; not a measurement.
{"formula": "C14H18N2O5Zn", "space_group": "C2/c", "property": "relaxed structure and formation energy", "method": {"name": "r²SCAN+rVV10", "program": "dft", "known_error": "On molecular and organic crystals with hydrogen in our tests, none with a Hubbard U, it put 14 formation energies 0.1 eV per atom below their measured enthalpies, and made volumes 5% too small, on average. Its competing phases and elements may have used any of our builds. Put on one zero, their energies agreed within 0.13 meV per atom in nine of ten, but about one magnetic run in fifty ended in another state."}, "notes": ["The hull is built from a list of measured and predicted phases of these elements, in the same method. Most of those were relaxed by a learned potential and then loosely by DFT, which in a few left the potential's cell as it was.", "The formation energy leaves out zero-point energy, which matters with so much hydrogen.", "An organic compound can lie far above the hull and still keep, since its bonds change only over high barriers.", "The groups are judged by their atoms' distances, and leave out bonds to metals.", "A label such as H1 counts that element's sites, in the structure's order.", "The formation energy is relative to N₂ molecules, H₂ molecules, hcp Zn, graphite and O₂ molecules.", "Our list of phases has no other structure of this formula, so none was compared.", "The gap in r²SCAN+rVV10 is typically 20 to 30% too narrow, by our tests."], "values": {"formation_energy_eV_per_atom": -0.366, "energy_above_hull_meV_per_atom": 146, "cohesive_energy_eV_per_atom": 4.75, "band_gap_eV": 2.41, "gap_is_direct": true, "least_direct_gap_eV": 2.41, "density_g_per_cm3": 1.89, "volume_Å3_per_atom": 7.92, "magnetic_order": "none", "covalent_groups_of_non_metals_per_formula_unit": {"C6H12N2": 1, "C8H4O4": 1, "H2O": 1}, "dimensions_of_bonding": 2, "is_polar": false, "nearest_neighbours_Å": {"H–O": 0.99, "H–C": 1.08, "C–O": 1.25, "C–C": 1.39, "N–C": 1.48, "Zn–O": 2.02}, "neighbours": {"N": "3 C at 1.48 Å and 1 Zn at 2.24 Å", "H1, H3, H4, H5, H6, H7, H8 and H9": "1 C at 1.08 to 1.09 Å", "H2": "1 O at 0.99 Å, facing 1 O at 1.64 Å (O–H···O 178°)", "Zn": "3 O at 2.02 Å and 2 N at 2.24 Å [distorted ZnO₃N₂ trigonal bipyramid]", "C1, C4 and C5": "2 H at 1.09 Å (107° apart), 1 N at 1.48 Å and 1 C at 1.54 to 1.55 Å (N–C–C 111°)", "C2 and C6": "1 H at 1.08 to 1.09 Å and 2 C at 1.39 to 1.40 Å (C–C–C 120 to 121°)", "C3": "3 C (1 at 1.39, 1 at 1.40 and 1 at 1.50 Å)", "C7": "2 O at 1.25 and 1.27 Å (123° apart) and 1 C at 1.50 Å", "O1": "2 H at 0.99 Å (109° apart) and 1 Zn at 2.02 Å", "O2": "1 C at 1.27 Å and 1 Zn at 2.02 Å (C–O–Zn 116°)", "O3": "1 C at 1.25 Å"}, "lowest_mixture_of_other_formulas": [{"formula": "NH3·H2O", "space_group": "Pbca", "share_of_atoms": 0.35, "formation_energy_eV_per_atom": -0.675}, {"formula": "C", "share_of_atoms": 0.325}, {"formula": "H2O", "space_group": "R-3", "share_of_atoms": 0.15, "formation_energy_eV_per_atom": -1.067, "structure_is_from": "the Materials Project"}, {"formula": "CH4", "space_group": "I-43m", "share_of_atoms": 0.125, "formation_energy_eV_per_atom": -0.258, "structure_is_from": "the Materials Project"}, {"formula": "ZnO", "space_group": "P6_3mc", "share_of_atoms": 0.05, "formation_energy_eV_per_atom": -1.665, "structure_is_from": "the Materials Project"}], "energy_above_that_mixture_meV_per_atom": 146}, "structure": {"cell": {"a": 10.866, "b": 18.55, "c": 7.061, "beta": 117.09}, "sites": [["N", "8f", -0.0003, 0.1503, 0.0661], ["H", "8f", 0.0389, 0.3683, 0.5084], ["H", "8f", 0.0738, 0.2849, 0.8539], ["H", "8f", 0.0839, 0.0468, 0.1391], ["H", "8f", 0.0969, 0.0501, 0.4786], ["H", "8f", 0.1161, 0.2445, 0.4932], ["H", "8f", 0.1313, 0.2401, 0.1708], ["H", "8f", 0.2146, 0.1649, 0.5708], ["H", "8f", 0.2141, 0.1561, 0.2381], ["H", "8f", 0.2279, 0.4541, 0.5598], ["Zn", "4e", 0, 0.855, 0.25], ["C", "8f", 0.0031, 0.9241, 0.861], ["C", "8f", 0.0226, 0.4261, 0.5057], ["C", "8f", 0.1066, 0.4519, 0.0294], ["C", "8f", 0.1221, 0.1892, 0.4447], ["C", "8f", 0.1252, 0.1863, 0.2278], ["C", "8f", 0.1279, 0.4738, 0.5346], ["C", "8f", 0.2219, 0.4003, 0.0679], ["O", "4e", 0, 0.7462, 0.25], ["O", "8f", 0.1568, 0.0732, 0.8565], ["O", "8f", 0.1977, 0.3345, 0.0326]], "relaxed_in": "r²SCAN+rVV10", "before_relaxation": {"source": "a measured one from the Crystallography Open Database", "space_group": "C2/c", "cell": {"a": 10.854, "b": 18.955, "c": 7.159, "beta": 116.23}, "sites": [["N", "8f", 0.001, 0.1498, 0.0672], ["H", "8f", 0.0436, 0.3801, 0.5072], ["H", "8f", 0.0632, 0.2771, 0.8383], ["H", "8f", 0.0777, 0.0512, 0.1479], ["H", "8f", 0.0834, 0.053, 0.4566], ["H", "8f", 0.119, 0.2362, 0.4799], ["H", "8f", 0.1289, 0.2334, 0.1818], ["H", "8f", 0.2038, 0.1658, 0.5438], ["H", "8f", 0.2062, 0.1608, 0.2405], ["H", "8f", 0.2151, 0.4603, 0.5583], ["Zn", "4e", 0, 0.8558, 0.25], ["C", "8f", 0.0012, 0.923, 0.8584], ["C", "8f", 0.0256, 0.4282, 0.5041], ["C", "8f", 0.1052, 0.4512, 0.0318], ["C", "8f", 0.1209, 0.1875, 0.4395], ["C", "8f", 0.1244, 0.1856, 0.2266], ["C", "8f", 0.1286, 0.4765, 0.535], ["C", "8f", 0.2182, 0.3985, 0.0718], ["O", "4e", 0, 0.7485, 0.25], ["O", "8f", 0.1597, 0.0769, 0.852], ["O", "8f", 0.191, 0.335, 0.0353]]}}, "measured": ["Measured at an unlisted temperature: a = 10.854 Å, b = 18.955 Å, c = 7.159 Å and β = 116.23° (Acta Crystallographica E, 2006; COD 2210339). The relaxed volume is 4.1% smaller. In the measured cell, the relaxed fractional coordinates put every atom but H within 0.09 Å of its measured place, and every H within 0.23 Å. A measured place of H is often rough, above all where it was found with X-rays, which hardly see H and put it too near the atom that it is bonded to."], "notes_on_the_results": {"notes": ["DFT reaches this structure both by itself and after a learned potential has taken the relaxation's first steps. No distortion of lower symmetry was looked for, except any that an order of spins or orbitals brings, so the crystal may be unstable against one.", "The strongest bonds, judged by their lengths, form layers, and the shortest contact between those is H–O at 1.64 Å. Between atoms other than H it is O–O at 2.63 Å.", "No moments survive from a start with parallel spins.", "The band gap is direct, at the zone-boundary point k = (0, 1, 0). Here k is in the reciprocal axes of the conventional cell."]}, "run_times": {"relaxation_and_ground_state": ["The learned potential PET-MAD, first guess at the structure, which DFT may not use (80 atoms): 54 s on 4 vCPUs (AMD EPYC).", "r²SCAN+rVV10 single point, 2 runs (80 atoms, 20 k-points, spin-polarised): 16 s each on 16 vCPUs (AMD EPYC).", "r²SCAN+rVV10 relaxation, 4 runs (80 atoms): from 16 s (12 k-points, 8 steps) to 35 s (20 k-points, 9 steps) on 16 vCPUs (AMD EPYC), summing to 1.9 min.", "r²SCAN+rVV10 single point with band energies, 2 runs (80 atoms, 20 k-points): 12 s (bands at 16 k-points) and 26 s (bands at 60 k-points) on 16 vCPUs (AMD EPYC).", "Together these used 52 vCPU-minutes."]}}